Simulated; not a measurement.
{"formula": "Mg6Au5Sn", "space_group": "Immm", "property": "optical response and colour of a metal", "method": {"name": "r²SCAN", "program": "dft", "known_error": "In our tests on 21 metals, its reflectance near 633 nm missed the measured one by 4 percentage points in the median, but by 19 to 28 in copper, TiN and AuAl₂, and in an earlier test by 38 in VN."}, "notes": ["The spectrum is that of independent particles, without local fields or spin–orbit coupling. The free electrons' damping isn't calculated, but taken as 0.1 eV. The transitions between bands are smeared by 0.1 eV, and their lifetimes, which would smooth peaks and dips, are left out.", "A reflectance is a flat surface's at normal incidence, and the colour is that of its mirror reflection in daylight. They and ε are means over polarisations. The film is free-standing and has that mean ε, and the sunlight is AM1.5G. The sphere is far smaller than the wavelength, and a value for a range is a mean over photon energy.", "r²SCAN puts the filled d bands of Au too high, so any transitions from them begin too low, in a true metal by some tenths of an eV.", "The lowest plasmon is taken as the first energy at which ε₁ rises through zero with an ε₂ under 2, or under 5 if that zero is sharp. The strongest peak of energy loss can lie far higher. Over 8 eV ε₁ often grazes zero, so the plasmon can be many eV wide, and another zero could have counted. Its energy hasn't been tested against measurement."], "values": {"unscreened_plasma_energy_of_free_electrons_eV": 6.82, "least_unscreened_plasma_energy_over_polarisations_eV": 6.58, "polarisation_of_plasmon_and_onset": "none, as they are those of the mean ε", "lowest_plasmon_eV": 9.31, "interband_onset_eV": null, "reflectance_percent": {"450 nm": 87, "550 nm": 88, "633 nm": 88, "650 nm": 88}, "permittivity_at_633_nm": {"ε1": -30, "ε2": 12}, "interband_ε2": {"0.5 eV": 160, "0.75 eV": 85, "1 eV": 62, "1.25 eV": 40, "1.5 eV": 28, "2 eV": 11, "3 eV": 2.9, "5 eV": 3.3}, "plasmonic_quality_−ε1/ε2_at_633_nm": 2.4, "colour_CIELAB": {"L*": 95, "a*": 0, "b*": 0, "C*": 1}, "sunlight_absorbed_by_an_opaque_piece_percent": 13, "daylight_through_a_10_nm_film_percent": 24, "width_of_hyperbolic_range_eV": 0.0, "absorption_of_a_small_sphere_in_water_um2_per_um3": {"400 to 700 nm": 7.5, "700 to 1350 nm": 1.5}, "mean_interband_ε2_from_800_to_2500_nm": 66}, "structure": {"cell": {"a": 4.625, "b": 6.838, "c": 13.893}, "sites": [["Mg", "4g", 0, 0.227, 0], ["Mg", "8l", 0, 0.262, 0.3263], ["Au", "2b", 0, 0.5, 0.5], ["Au", "4i", 0, 0, 0.1692], ["Au", "4j", 0.5, 0, 0.3423], ["Sn", "2c", 0.5, 0.5, 0]], "relaxed_in": "r²SCAN", "starting_structure": "a calculated one from the Alexandria database"}, "ground_state": {"method": "r²SCAN", "program": "dft", "energy_above_hull_meV_per_atom": 46, "magnetic_order": "none"}, "notes_on_the_results": {"notes": ["The free electrons' plasma energy is 6.82 eV (7.2 along a, 6.6 along b and 6.6 along c). With the transitions between bands, the lowest plasmon lies at 9.31 eV, where the mean ε₁ rises through zero and ε₂, with the free electrons' part, is 1.9.", "Up to 8 eV, the mean ε₂ of the transitions between bands has a local peak of 3.4 at 5.0 eV. It is already over 1 at 0.3 eV, the lowest energy that is looked at, so no onset is given. A clear window, in which it stays under 1 just above the plasmon, is looked for only where the plasmon lies under 5 eV.", "Between 0.5 and 5 eV, a small sphere of it in water absorbs with its most prominent peak at 4.32 eV, where its cross-section for each volume is 169 μm² per μm³ and ε is −3.2 + 2.2i for the polarisation that absorbs most. The sphere's plasmon needs ε₁ near −3.5 and a small ε₂."]}, "run_times": {"this_property": ["r²SCAN single point with independent-particle optics (12 atoms, 320 k-points, 160-point k-mesh for the optics, 152 bands, k·p interpolation between the k-points): 4.2 min on 4 vCPUs (Intel Xeon)."]}}